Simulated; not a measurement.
{"formula": "Na3Ga(SO4)3", "space_group": "R-3", "property": "band gap", "method": {"name": "HSE06, without phonons or spin–orbit coupling, but for the values that name the coupling", "program": "dft"}, "notes": ["Coordinates of k are in the reciprocal axes of the conventional cell."], "values": {"band_gap_eV": 6.96, "gap_type": "indirect", "valence_top_at": "zone-boundary point k = (0, 1, 0.5)", "conduction_bottom_at": "Γ", "least_direct_gap_eV": 7.03, "least_direct_gap_at": "Γ", "band_gap_with_spin_orbit_eV": 6.96}, "structure": {"cell": {"a": 13.329, "c": 9.012}, "sites": [["Na", "18f", 0.0262, 0.4414, 0.3235], ["Ga", "3a", 0, 0, 0], ["Ga", "3b", 0, 0, 0.5], ["S", "18f", 0.0216, 0.1839, 0.2416], ["O", "18f", 0.019, 0.8856, 0.6166], ["O", "18f", 0.0301, 0.7416, 0.7584], ["O", "18f", 0.0359, 0.8986, 0.8846], ["O", "18f", 0.0889, 0.5688, 0.8944]], "relaxed_in": "r²SCAN", "starting_structure": "a guess, made by putting other elements into another crystal's structure, and relaxing or resizing it with learned potentials"}, "ground_state": {"method": "r²SCAN", "program": "dft", "energy_above_hull_meV_per_atom": 0, "band_gap_eV": 5.72, "magnetic_order": "none"}, "notes_on_the_results": {"notes": ["Spin–orbit coupling doesn't change the gap in r²SCAN on this structure, and so is taken not to change HSE06's."], "on_the_method": {"known_error": "In our tests on 19 crystals other than halides to which it gave over 6 eV, HSE06 missed the measured gap, mostly an edge of absorption, by 0.65 eV on average, and was usually too narrow."}}, "run_times": {"this_property": ["HSE06 single point with band energies (38 atoms, 3×3×3 k-mesh, bands at 3 k-points): 95 s on 16 vCPUs (Intel Xeon).", "r²SCAN+SOC single point with band energies (38 atoms, 3×3×3 k-mesh, with a search for the band edges over many further k-points): 20 s on 16 vCPUs (AMD EPYC).", "Together these used 31 vCPU-minutes.", "Of these, the runs added for a study of the band edges with spin–orbit coupling (methods run: r²SCAN+SOC) used 5.3 vCPU-minutes.", "A calculation may also rest on runs that weren't added for it."]}}